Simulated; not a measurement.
{"property": "energy of a planar fault", "host": "BP", "host_structure": "zinc-blende", "fault": "extrinsic stacking fault on (1 1 1)", "series": ["The extrinsic stacking fault on (1 1 1) in zinc-blende crystals", "Planar faults in zinc-blende BP"], "definition": "The energy is the excess over the perfect crystal, for each unit of the fault's area.", "method": "r²SCAN, with plane waves and PAW, in a periodic cell of 38 atoms with no vacuum, and one fault in its 50 Å. The stacking defines the structure, so none was searched for. The atoms and the cell relaxed along the normal, keeping the threefold symmetry. The plane waves faded out smoothly about a cutoff of 300 eV, with Gaussian smearing of 0.01 eV, and energies are taken to zero width. It was relaxed on 8×8×1 k-points, and its energy is on 14×14×1. The DFT code's search for lower electronic states ran on each final structure, and included magnetic ones. HSE06, PBEsol and LDA repeated it as single points on r²SCAN's structures, at 300, 300 and 300 eV. The structures were scaled by 0.996 for PBEsol and 0.990 for LDA, which brings the pure host to that functional's own volume. HSE06 took the coarser mesh, and its energies add r²SCAN's change from that to the finer one. TASK gave band edges alone. There is no spin–orbit coupling, and no vibration or temperature. Neighbours are listed out to 2.40 Å, or to 1.22 times the nearest one's distance if that is more.", "known_errors": "Against measured intrinsic, I2 and single Shockley faults in 20 semiconductors, the median error was 10% (6 mJ/m²) in r²SCAN, 11% in HSE06, 18% in PBEsol and 29% in LDA. r²SCAN missed by a factor of 1.7 to 4.6 in ZnO, where it was low, and in GaN, InN, BeO, ZnS and ZnSe, where it was high. Other stackings' energies weren't checked. Cells half as long again moved 14 faults' energies by 1.2 mJ/m² (0.5%) on average, and at most by 9 (2.5%).", "fault_energy_mJ_per_m2": {"r2SCAN": 44.9, "HSE06": 47.5, "PBEsol": 6.2, "LDA": 7.3}, "agreement": "The methods agree on the sign. They span 41.3, or 156% of their mean size.", "band_edges": {"about": "These are one-electron levels of the repeated cell, with no exciton. Each shift is from the perfect crystal's edge, aligned by the atoms' potentials midway between faults, and a narrowing over the gap means that the bands overlap. r²SCAN looked for the edges at the crystal's valleys and along lines of the plane's zone, and the other functionals took its best k-points, which are in the cell's first two reciprocal vectors. A share is a level's within 5 Å of a fault's middle, where 21% of the atoms lie. A level that the fault binds weakly or repels depends on the faults' spacing, and on the field that their steps of potential leave between them. A shift away from the gap comes from the repetition, and a lone fault has none. Against 12 measured falls of an exciton's energy at stacking faults, HSE06's narrowing had a median error of 23% (0.03 eV). It was within 15% for six of seven faults in 4H-SiC and 78% too large for the (4,1) fault, and 31 to 52% too small in GaN, ZnO and GaAs. Other boundaries' levels weren't checked. Cells half as long again moved five narrowings by 0.02 eV (14%) on average, and more than doubled 3C-SiC's, which is polar.", "HSE06": {"perfect_gap_eV": 1.959, "narrowing_eV": 0.01, "last_filled_level": {"shift_eV": 0.05, "share_near_a_fault": 0.52, "k_in_the_plane": [0.0, 0.0]}, "first_empty_level": {"shift_eV": 0.039, "share_near_a_fault": 0.04, "k_in_the_plane": [0.417, 0.0]}}, "r2SCAN": {"perfect_gap_eV": 1.41, "narrowing_eV": 0.008, "last_filled_level": {"shift_eV": 0.046, "share_near_a_fault": 0.5, "k_in_the_plane": [0.0, 0.0]}, "first_empty_level": {"shift_eV": 0.038, "share_near_a_fault": 0.04, "k_in_the_plane": [0.417, 0.0]}}, "TASK": {"perfect_gap_eV": 1.479, "narrowing_eV": 0.007, "last_filled_level": {"shift_eV": 0.049, "share_near_a_fault": 0.49, "k_in_the_plane": [0.0, 0.0]}, "first_empty_level": {"shift_eV": 0.042, "share_near_a_fault": 0.04, "k_in_the_plane": [0.417, 0.0]}}, "agreement_on_the_narrowing": "Every method is within 0.01 of zero."}, "rise_in_an_electron's_potential_energy_across_the_fault_towards_the_cation_face_eV": {"r2SCAN": -0.093, "HSE06": -0.098, "PBEsol": -0.097, "LDA": -0.099}, "at_the_fault_r2SCAN": {"energy_for_each_cell_of_the_plane_meV": 25.0, "area_of_that_cell_ang2": 8.91, "on_the_coarser_mesh_mJ_per_m2": 45.9, "expansion_along_the_normal_ang": 0.049, "before_relaxing_mJ_per_m2": 59.1, "layers_by_cubic_or_hexagonal_stacking": "cccccccchchcccccccc", "nearest_inequivalent_atoms": [{"element": "P", "height_ang": -4.28, "stacking": "cubic", "neighbours_ang": "4 B at 1.964", "bader_charge_e": -0.67}, {"element": "B", "height_ang": -3.63, "stacking": "hexagonal", "neighbours_ang": "3 P at 1.965, 1 P at 1.988", "bader_charge_e": 0.65}, {"element": "P", "height_ang": -1.64, "stacking": "hexagonal", "neighbours_ang": "3 B at 1.966, 1 B at 1.988", "bader_charge_e": -0.67}, {"element": "B", "height_ang": -0.98, "stacking": "cubic", "neighbours_ang": "1 P at 1.960, 3 P at 1.966", "bader_charge_e": 0.69}, {"element": "P", "height_ang": 0.98, "stacking": "cubic", "neighbours_ang": "1 B at 1.960, 3 B at 1.965", "bader_charge_e": -0.67}, {"element": "B", "height_ang": 1.64, "stacking": "hexagonal", "neighbours_ang": "3 P at 1.965, 1 P at 1.987", "bader_charge_e": 0.65}, {"element": "P", "height_ang": 3.63, "stacking": "hexagonal", "neighbours_ang": "3 B at 1.966, 1 B at 1.987", "bader_charge_e": -0.67}, {"element": "B", "height_ang": 4.29, "stacking": "cubic", "neighbours_ang": "1 P at 1.961, 3 P at 1.966", "bader_charge_e": 0.68}]}, "perfect_crystal_r2SCAN": {"space_group": "F-43m (216)", "unstrained_cell_to_which_the_indices_refer": {"a_ang": 4.536, "b_ang": 4.536, "c_ang": 4.536, "alpha": 90.0, "beta": 90.0, "gamma": 90.0}, "bulk_modulus_at_fixed_shape_and_sites_GPa": 169, "unstrained_gap_eV": 1.41, "atoms": [{"element": "P", "neighbours_ang": "4 B at 1.964", "bader_charge_e": -0.68}, {"element": "B", "neighbours_ang": "4 P at 1.964", "bader_charge_e": 0.68}]}, "structure_r2SCAN": {"space_group": "P3m1 (156)", "cell_ang": [[3.208, 0.0, 0.0], [1.604, 2.778, 0.0], [0.0, 0.0, 49.812]], "atoms_ang": ["B 0.000 0.000 -0.025", "P 0.000 0.000 1.940", "B 3.208 1.852 2.594", "P 3.208 1.852 4.559", "B 1.604 0.926 5.213", "P 1.604 0.926 7.178", "B 0.000 0.000 7.832", "P 0.000 0.000 9.797", "B 3.208 1.852 10.451", "P 3.208 1.852 12.416", "B 1.604 0.926 13.071", "P 1.604 0.926 15.035", "B 0.000 0.000 15.690", "P 0.000 0.000 17.654", "B 3.208 1.852 18.308", "P 3.208 1.852 20.271", "B 1.604 0.926 20.928", "P 1.604 0.926 22.915", "B 3.208 1.852 23.575", "P 3.208 1.852 25.535", "B 0.000 0.000 26.191", "P 0.000 0.000 28.178", "B 3.208 1.852 28.838", "P 3.208 1.852 30.800", "B 1.604 0.926 31.454", "P 1.604 0.926 33.418", "B 0.000 0.000 34.073", "P 0.000 0.000 36.037", "B 3.208 1.852 36.692", "P 3.208 1.852 38.656", "B 1.604 0.926 39.311", "P 1.604 0.926 41.275", "B 0.000 0.000 41.930", "P 0.000 0.000 43.894", "B 3.208 1.852 44.549", "P 3.208 1.852 46.513", "B 1.604 0.926 47.168", "P 1.604 0.926 49.132"]}, "run_times": ["r²SCAN relaxation of the perfect crystal, in the DFT code (2 atoms): 7 s on 8 vCPUs (AMD EPYC).", "r²SCAN relaxation of a fault, with single points of it and of the perfect crystal, in the DFT code (38 atoms): 226 s on 16 vCPUs (Intel Xeon Platinum 8259CL).", "HSE06 single points on r²SCAN's structures, in the DFT code (38 atoms): 207 s on 16 vCPUs (Intel Xeon 6975P-C).", "PBEsol search for the perfect crystal's volume, in the DFT code (2 atoms): 4 s on 8 vCPUs (AMD EPYC).", "PBEsol single points on r²SCAN's structures, in the DFT code (38 atoms): 39 s on 16 vCPUs (Intel Xeon 6975P-C).", "LDA search for the perfect crystal's volume, in the DFT code (2 atoms): 3 s on 8 vCPUs (AMD EPYC).", "LDA single points on r²SCAN's structures, in the DFT code (38 atoms): 44 s on 16 vCPUs (Intel Xeon 6975P-C).", "TASK single points on r²SCAN's structures, in the DFT code (38 atoms): 126 s on 16 vCPUs (Intel Xeon 6975P-C)."]}